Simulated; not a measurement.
{"material": "GaN with In on 8.33% of the cation sites, as a (0001) film at +2% biaxial strain", "series": ["GaN with 4 X on cation sites, in a cell of 48 formula units, as a film at +2% strain: the element X changes", "GaN with 4 In on cation sites, in a cell of 48 formula units, as a film: the strain changes", "GaN with n In on cation sites, in a cell of 48 formula units, as a film at +2% strain: the number n changes"], "method": "Plane-wave PAW DFT in our DFT code, with static nuclei, in a neutral periodic cell of 48 formula units, Ga44In4N48. Structures were searched with the learned potential PET-MAD, which also proposed the steps, and relaxed on r²SCAN+rVV10's forces at the k-point (¼, ¼, ¼). Values in r²SCAN, PBEsol and LDA are each relaxed again in that functional, on its own lattice, and HSE06's are single points on the r²SCAN+rVV10 structures. Energies, gaps and charges are taken on four k-points that include Γ, after a search for lower electronic states, which also tries spin in the main method, and in the others if the gap is narrow. A gap is between the last filled and the first empty level there, a defect's included. The smooth cutoff is centred at 570 eV, or 510 eV in HSE06. The film is a bulk cell with no surfaces, whose plane is held at this strain from the same composition's stress-free wurtzite phase (positive is tensile). Its height is free. The cations are in one fixed quasi-random arrangement. Coordinations are Hoppe's effective ones, with their weighted bond lengths. The dopants' and vacancies' sites aren't searched again in the reversed state, so it can differ in energy. Uniform reversal is a climbing elastic band on which the columns of atoms along c are held in step. The atoms are otherwise free. A barrier is its top over the starting state. That top wasn't tested for a second unstable direction, so a lower way may lie beside it. The polarisation is half the charge that a reversal moves along c, by Berry phases. Those phases, and the images' and the reversed state's energies, are at (¼, ¼, ¼). The steepest slope is the field along c at which the band's own path would run downhill throughout. Nothing is relaxed in a field, so it only estimates the intrinsic coercive field. Real films switch by nuclei and moving walls, at lower fields. The free path holds no atoms, and its barrier depends on the cell's size. It was searched with PET-MAD, on which its way between the saddles rests. The other methods have only the saddle that is highest in the main one.", "known_errors": ["The checks against measurements give mean differences, for r²SCAN+rVV10 unless another method is named. Our marks were set beforehand. A value's is in brackets, and changes between compositions or stresses have to be within 50% of their size, with 80% going the right way.", "The polarisation, against the remanent one of AlScN, AlBN, AlYN, AlGdN, GaScN and ZnMgO films: 7% off on 15 values (mark 10%); the changes are 37% off; 6 of 6 go the right way. This met our marks.", "The steepest slope of a uniform reversal's energy against its polarisation, in stress-free cells, against alloy films' coercive fields: 4.0 times as large on 9 values (mark 50%). This missed our marks. In clamped AlScN it's 6 times. Films switch by nuclei and moving walls.", "That slope's relative changes, against those of coercive fields: the changes are 39% off; 12 of 14 go the right way. This met our marks.", "Barriers have no measured values. Other dopants weren't checked, nor the effects of vacancies.", "VASP's r²SCAN+rVV10 differs by 1% on 6 barriers (of 228 meV per formula unit on average).", "In undoped crystals, on 24 barriers (of 409 meV per formula unit on average), the differences from the RPA are 3% for r²SCAN+rVV10, 4% for r²SCAN, 8% for PBEsol, 4% for LDA and 2% for HSE06.", "The free path is searched twice, the second time harder, and the lower sound one is kept. ", "Our DFT code warns that the Berry phases' mesh is coarse, but 2×2×4 k-points changed 7 polarisations by 0.2% at most.", "Another quasi-random arrangement of the dopants changed 12 uniform barriers by 4% on average, and 19 meV per formula unit at most."], "starting_state": {"r²SCAN+rVV10": {"a_A": 3.271, "c_A": 5.163, "c_over_a": 1.579, "mean_u": 0.3821, "least_and_most_buckling_of_a_column_A": [0.52, 0.64], "volume_per_cation_site_A3": 23.92, "by_element": {"Ga": {"coordination": 4.0, "bond_A": 1.968, "bader_charge_e": 1.66}, "In": {"coordination": 4.0, "bond_A": 2.134, "bader_charge_e": 1.57}, "N": {"coordination": 3.9, "bond_A": 1.976, "bader_charge_e": -1.65}}, "mean_stress_in_the_plane_GPa": 7.9}, "gap_eV": {"r²SCAN+rVV10": 1.84, "HSE06": 2.7}}, "uniform_reversal": {"by the layered hexagonal structure": {"motion": "Each buckled layer flattens, and buckles the other way.", "barrier_meV_per_formula_unit": {"r²SCAN+rVV10": 470.7, "r²SCAN": 469.8, "PBEsol": 450.5, "LDA": 471.0, "HSE06": 476.3}, "polarisation_uC_per_cm2": {"r²SCAN+rVV10": 123.9, "r²SCAN": 123.5, "PBEsol": 123.7, "LDA": 126.1}, "steepest_slope_as_a_field_there_and_back_MV_per_cm": {"r²SCAN+rVV10": [37.5, 37.5], "r²SCAN": [37.9, 37.9], "PBEsol": [36.0, 36.0], "LDA": [37.9, 37.9]}, "reversed_state's_energy_meV_per_formula_unit": {"r²SCAN+rVV10": 0.0, "r²SCAN": 0.0, "PBEsol": 0.0, "LDA": 0.0}, "r²SCAN+rVV10": {"anions'_mean_travel_against_the_cations_A": 1.218, "effective_charge_of_an_anion_over_that_travel_e": -3.04, "images": {"charge_switched_uC_per_cm2": [0.0, 3.5, 11.9, 31.7, 59.2, 90.6, 123.9, 157.1, 188.6, 216.4, 235.7, 244.2, 247.8], "energy_meV_per_formula_unit": [0.0, 6.6, 33.7, 124.1, 277.4, 416.6, 471.6, 416.9, 277.5, 122.6, 34.3, 6.6, 0.0], "largest_force_left_eV_per_A": 0.03}}, "top": {"r²SCAN+rVV10": {"a_A": 3.271, "c_A": 4.904, "c_over_a": 1.499, "mean_u": 0.5, "least_and_most_buckling_of_a_column_A": [0.0, 0.0], "volume_per_cation_site_A3": 22.72, "by_element": {"Ga": {"coordination": 3.2, "bond_A": 1.885, "bader_charge_e": 1.7}, "In": {"coordination": 3.9, "bond_A": 2.101, "bader_charge_e": 1.65}, "N": {"coordination": 3.1, "bond_A": 1.893, "bader_charge_e": -1.7}}, "mean_stress_in_the_plane_GPa": -8.3}, "gap_eV": {"r²SCAN+rVV10": 1.89, "HSE06": 2.73}}}}, "lowest_free_path_found": {"search": "PET-MAD relaxed 10 paths, towards 1 reversed state. The one that was kept, by its r²SCAN+rVV10 top, began as the route by the layered hexagonal structure, taken by single columns. It has 21 high summits in PET-MAD, of which r²SCAN+rVV10 refined 1.", "barrier_meV_per_formula_unit": {"r²SCAN+rVV10": 106.7, "r²SCAN": 101.3, "PBEsol": 100.1, "LDA": 107.0, "HSE06": 99.8}, "r²SCAN+rVV10": {"barrier_eV_per_cell": 5.12, "barrier_over_the_lowest_uniform_one": 0.23, "columns_at_the_top": {"under a fifth of the way": 7, "on their way": 1, "over four fifths of the way": 16}}, "top": {"r²SCAN+rVV10": {"a_A": 3.271, "c_A": 5.234, "c_over_a": 1.6, "mean_u": 0.5451, "least_and_most_buckling_of_a_column_A": [-0.66, 0.67], "volume_per_cation_site_A3": 24.25, "by_element": {"Ga": {"coordination": 3.9, "bond_A": 1.96, "bader_charge_e": 1.66}, "In": {"coordination": 4.0, "bond_A": 2.133, "bader_charge_e": 1.58}, "N": {"coordination": 3.9, "bond_A": 1.968, "bader_charge_e": -1.66}}, "mean_stress_in_the_plane_GPa": 5.8}, "gap_eV": {"r²SCAN+rVV10": 1.74, "HSE06": 2.6}}}, "changes": {"from": "GaN with In on 8.33% of the cation sites, as a (0001) film at 0% biaxial strain", "the barrier to uniform reversal by the layered hexagonal structure, in meV per formula unit": {"r²SCAN+rVV10": -97.6, "r²SCAN": -88.3, "PBEsol": -91.6, "LDA": -99.0, "HSE06": -90.2, "methods_agree_on_the_sign": "yes"}, "the barrier on the lowest free path found, in meV per formula unit": {"r²SCAN+rVV10": -13.0, "r²SCAN": -11.6, "PBEsol": -12.0, "LDA": -13.1, "HSE06": -10.7, "methods_agree_on_the_sign": "yes"}, "the polarisation that reverses by the layered hexagonal structure, in μC/cm²": {"r²SCAN+rVV10": -7.5, "r²SCAN": -7.2, "PBEsol": -7.4, "LDA": -7.7, "methods_agree_on_the_sign": "yes"}}, "r²SCAN+rVV10_structure_at_the_top_by_the_layered_hexagonal_structure": {"cell_A": [[9.813, 0.0, 0.0], [0.0, 11.331, 0.0], [0.0, 0.0, 9.807]], "fractional_positions": {"Ga": "0.0006 0.0007 0.9711; 0.1664 0.2507 0.9724; 0.0013 0.1668 0.2158; 0.1645 0.4174 0.2168; 0.9949 0.0013 0.4699; 0.1614 0.2501 0.4680; 0.9997 0.1676 0.7254; 0.1621 0.4158 0.7221; 0.0001 0.4999 0.9705; 0.1658 0.7501 0.9688; 0.0027 0.6662 0.2166; 0.1645 0.9154 0.2165; 0.9941 0.4998 0.4702; 0.1608 0.7501 0.4721; 0.9994 0.6656 0.7251; 0.1630 0.9167 0.7236; 0.3323 0.9997 0.9705; 0.4999 0.2475 0.9715; 0.3311 0.1679 0.2162; 0.4987 0.4120 0.2182; 0.5051 0.2474 0.4696; 0.3301 0.1639 0.7248; 0.3323 0.5005 0.9695; 0.4991 0.7511 0.9681; 0.3302 0.6685 0.2157; 0.4987 0.9207 0.2164; 0.5041 0.7514 0.4734; 0.3306 0.6720 0.7248; 0.5016 0.9168 0.7256; 0.6674 0.9994 0.9695; 0.8337 0.2491 0.9722; 0.6673 0.1656 0.2154; 0.8356 0.4121 0.2146; 0.6724 0.0002 0.4721; 0.8336 0.2491 0.4687; 0.6703 0.1623 0.7254; 0.8368 0.4153 0.7265; 0.6682 0.4993 0.9705; 0.8349 0.7510 0.9704; 0.8357 0.9205 0.2169; 0.6734 0.4991 0.4710; 0.8360 0.7512 0.4725; 0.6701 0.6707 0.7237; 0.8359 0.9171 0.7250", "In": "0.3325 0.9998 0.4705; 0.5016 0.4150 0.7217; 0.3315 0.5019 0.4695; 0.6670 0.6669 0.2197", "N": "0.0010 0.0028 0.2126; 0.1655 0.2506 0.2133; 0.9989 0.1651 0.4748; 0.1509 0.4120 0.4609; 0.0002 0.0017 0.7283; 0.1667 0.2508 0.7271; 0.9997 0.1675 0.9663; 0.1674 0.4173 0.9782; 0.9977 0.5012 0.2127; 0.1656 0.7491 0.2127; 0.9993 0.6635 0.4769; 0.1505 0.9119 0.4643; 0.0000 0.4994 0.7280; 0.1635 0.7524 0.7282; 0.9988 0.6666 0.9648; 0.1670 0.9168 0.9759; 0.3314 0.0015 0.2219; 0.4989 0.2470 0.2134; 0.3324 0.1815 0.4695; 0.5144 0.4114 0.4727; 0.3306 0.9972 0.7191; 0.5010 0.2338 0.7275; 0.3319 0.1655 0.9716; 0.4984 0.4160 0.9671; 0.3346 0.5008 0.2224; 0.4872 0.7582 0.2126; 0.3330 0.6833 0.4738; 0.5152 0.9132 0.4788; 0.3195 0.5068 0.7171; 0.5013 0.7493 0.7289; 0.3328 0.6662 0.9670; 0.4989 0.9183 0.9631; 0.6667 0.9990 0.2126; 0.8353 0.2470 0.2231; 0.6688 0.1642 0.4644; 0.8337 0.4145 0.4700; 0.6699 0.9981 0.7291; 0.8323 0.2496 0.7179; 0.6683 0.1665 0.9765; 0.8347 0.4144 0.9711; 0.6668 0.4859 0.2105; 0.8475 0.7576 0.2276; 0.6682 0.6649 0.4695; 0.8338 0.9169 0.4719; 0.6810 0.5077 0.7308; 0.8354 0.7522 0.7152; 0.6680 0.6682 0.9736; 0.8343 0.9162 0.9700"}}, "run_times": ["one route's r²SCAN+rVV10 relaxations and elastic bands in our DFT code, with starts and steps from PET-MAD (96 atoms): 524 s on 8 vCPUs (AMD EPYC 9755).", "a search for paths with PET-MAD, and its r²SCAN+rVV10 saddles in our DFT code, 2 runs (96 atoms): 2,315 to 4,084 s each on 16 vCPUs (AMD EPYC 9755, Intel Xeon 6975P-C).", "r²SCAN+rVV10 single points in our DFT code, with a search for lower electronic states and Bader charges (96 atoms): 457 s on 8 vCPUs (AMD EPYC 9755).", "the phases, bands and saddle relaxed again in r²SCAN, in our DFT code, with steps from PET-MAD (96 atoms): 641 s on 8 vCPUs (AMD EPYC 9755).", "r²SCAN single points in our DFT code, with a search for lower electronic states (96 atoms): 141 s on 8 vCPUs (AMD EPYC 9755).", "the phases, bands and saddle relaxed again in PBEsol, in our DFT code, with steps from PET-MAD (96 atoms): 513 s on 8 vCPUs (AMD EPYC 9755).", "PBEsol single points in our DFT code, with a search for lower electronic states (96 atoms): 92 s on 8 vCPUs (AMD EPYC 9755).", "the phases, bands and saddle relaxed again in LDA, in our DFT code, with steps from PET-MAD (96 atoms): 804 s on 8 vCPUs (Intel Xeon Platinum 8488C).", "LDA single points in our DFT code, with a search for lower electronic states (96 atoms): 87 s on 8 vCPUs (AMD EPYC 9755).", "HSE06 single points in our DFT code, with a search for lower electronic states (96 atoms): 29 s on one H100.", "r²SCAN+rVV10 single points in our DFT code, with a search for lower electronic states and Berry phases (96 atoms): 198 s on 8 vCPUs (AMD EPYC 9755).", "r²SCAN single points in our DFT code, with a search for lower electronic states and Berry phases (96 atoms): 227 s on 8 vCPUs (AMD EPYC 9755).", "PBEsol single points in our DFT code, with a search for lower electronic states and Berry phases (96 atoms): 184 s on 8 vCPUs (AMD EPYC 9755).", "LDA single points in our DFT code, with a search for lower electronic states and Berry phases (96 atoms): 348 s on 8 vCPUs (Intel Xeon Platinum 8488C)."]}